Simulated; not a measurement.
{"formula": "Li4Ga", "space_group": "R-3m", "property": "orbital make-up of the electronic states", "method": {"name": "r²SCAN, with Löwdin's projections of the states", "program": "our DFT code", "known_error": "In our tests on 61 crystals, our DFT code and VASP agreed within 0.05 eV on a centre and 1 point on a share nine times in ten, but another choice of orbitals often changes a share by 10 to 60% of itself, and typically moves a centre by 0.1 eV, or by 0.3 for an early metal's d and 0.7 for a metal's p."}, "notes": ["Our DFT code projects the states on free atoms' orbitals, made orthogonal by Löwdin's method, and our own script averages over energy, so counts and shares are approximate.", "A shell's centre is the mean energy of the middle 80% of its filled states, over all its element's atoms, and its marks are the means around their 10% and 90% points. Its count includes its share of the bonds, so a formally empty shell has one too.", "Energies are from the Fermi level, and states are counted down to −17 eV. A shell may have gaps between its marks, so its centre is a mean and needn't be a level. Weight in a distant band can pull a mark far out, and the centre too.", "Densities of states are of both spins, and are converged to about 5%, except beside narrow peaks and in dips. Those at the Fermi level are averaged over about 0.1 eV, so beside a steep edge they take in its tail.", "The rest of the states lies in shells that aren't named, such as most elements' outer s, or in no orbital, as between the atoms. Most metals' empty p shells aren't projected on, so their neighbours' counts and shares take in part of that weight."], "values": {"filled_shells": {"Ga 4s": {"electrons_per_atom": 1.5, "centre_eV": -5.79, "lower_mark_eV": -6.4, "upper_mark_eV": -3.0}, "Ga 4p": {"electrons_per_atom": 3.3, "centre_eV": -1.16, "lower_mark_eV": -2.3, "upper_mark_eV": -0.2}}, "states_at_the_fermi_level_per_eV_per_atom": 0.31, "mean_states_per_eV_per_atom_in_ranges_from_the_fermi_level": {"−1.5 to 0 eV": 0.4, "−0.3 to 0 eV": 0.38, "0 to 0.3 eV": 0.27, "0 to 1.5 eV": 0.27}, "shares_at_the_fermi_level_percent": {"Ga 4p": 71, "Ga 4s": 2, "the rest": 26}, "states_at_the_fermi_level_per_eV_per_atom_of_its_element": {"Ga 4s": 0.035, "Ga 4p": 1.1}}, "structure": {"cell": {"a": 4.54, "c": 13.841}, "sites": [["Li", "6c", 0, 0, 0.2005], ["Li", "6c", 0, 0, 0.391], ["Ga", "3a", 0, 0, 0]], "relaxed_in": "r²SCAN", "starting_structure": "a calculated one from the Alexandria database"}, "ground_state": {"method": "r²SCAN", "program": "our DFT code", "energy_above_hull_meV_per_atom": 4, "magnetic_order": "none"}, "notes_on_the_results": {"notes": ["Within 1.5 eV of the Fermi level the density of states, per eV and atom and averaged over about 0.1 eV, is highest (0.51) at −0.55 eV. It stays above half of that from −1.73 to +1.28 eV, which reaches beyond those 1.5 eV. Within 1.5 eV of the Fermi level it is lowest (0.20) at the upper end of that range.", "The remaining notes are on the crystal's structure and ground state.", "The crystal's relaxation began in space group C2/m with 5 atoms in the primitive cell, and ended within 0.03 Å of the higher symmetry of space group R-3m."]}, "run_times": {"this_property": ["Our DFT code, r²SCAN single point with density of states (5 atoms, 9×9×9 k-mesh, 17×17×17 k-mesh for the density of states): 16 s on 16 vCPUs (Intel Xeon)."]}}